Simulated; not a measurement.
{"formula": "Cs3Y2NpTe6", "space_group": "C2/m", "property": "Mössbauer parameters", "of": {"nucleus": "237Np"}, "method": {"name": "r²SCAN+rVV10", "program": "dft", "known_error": "In our tests its isomer shifts missed 6 measured ones by 6 mm/s on average, of a range of 92."}, "notes": ["The parameters are for atoms at rest. They are calculated with harder PAW data than usual. Velocities are for the γ ray of 59.54 keV. The coupling is eQVzz, for the ground level's tabulated quadrupole moment Q of +3886 mb (Stone, IAEA, INDC(NDS)-0833, 2021).", "The isomer shift is against NpAl₂, from the density at the nucleus by a straight line that is fitted to the measured shifts of 6 sites. So few sites, of which only one is in a metal, make the known error itself unsure. The one of Np(VI) was missed by 16 mm/s when it was left out of the fit. We haven't compared this nucleus's calculated couplings with measured ones.", "Spin–orbit coupling is left out, which can move the gradients at and beside Np and Te. In our tests it moved some heavy elements' by next to nothing, and Bi's in Bi₂Se₃ by over half.", "The gradients are those of the magnetic state, whose order, uneven filling of the orbitals or slight distortion can give a site a gradient or an asymmetry that the structure's symmetry forbids.", "The remaining notes are on the crystal's structure and ground state.", "A partly filled 5f shell has several states in r²SCAN, and a calculation can end in one that is up to 0.1 eV per atom above the lowest, with another gap and another ranking of the magnetic orders.", "The ground state's moments on neptunium are the spins alone, without the orbital moments that spin–orbit coupling brings. The real moments on neptunium, and their order, may be quite different, or they may vanish.", "With moments on an open 5f shell, the gap in r²SCAN+rVV10 was typically one to two thirds of HSE06's in our tests, both without spin–orbit coupling, which may narrow them.", "With spin–orbit coupling a gap in r²SCAN+rVV10 is usually too narrow, so it needn't be nearer the real one than the gap without.", "r²SCAN+rVV10 can choose the wrong magnetic order, or give one to a crystal that really has none."], "caution": "The crystal's structure or ground state is in some doubt; see the notes after the results.", "values": {"sites": {"Np": {"isomer_shift_mm_per_s": 25, "quadrupole_coupling_mm_per_s": null}}}, "structure": {"cell": {"a": 7.866, "b": 13.647, "c": 9.243, "beta": 106.56}, "sites": [["Cs", "2a", 0, 0, 0], ["Cs", "4g", 0, 0.3354, 0], ["Y", "4h", 0, 0.167, 0.5], ["Np", "2d", 0, 0.5, 0.5], ["Te", "4i", 0.2246, 0, 0.6923], ["Te", "8j", 0.234, 0.3301, 0.6931]], "relaxed_in": "r²SCAN+rVV10", "starting_structure": "a calculated one from the Alexandria database"}, "ground_state": {"method": "r²SCAN+rVV10", "program": "dft", "energy_above_hull_meV_per_atom": 3, "magnetic_order": "antiferromagnetic", "kind_of_order_is_decided_in_this_method": false}, "notes_on_the_results": {"notes": ["At Np the calculation gives a quadrupole coupling eQVzz of +9.30 mm/s, from Vzz = +4.75 at 63° to its shortest bond (to Te) and η = 0.68, with Vzz in 10²¹ V/m².", "No quadrupole coupling is given as a value, since the f shell may be partly filled, and this calculation can't be relied on for which of its orbitals are filled.", "No hyperfine field is given, since at Np it usually comes mostly from the 5f electrons' orbital moment, which needs spin–orbit coupling.", "The remaining notes are on the crystal's structure and ground state.", "The ground state's band edges weren't searched for again with spin–orbit coupling, so its gap with that may be too wide.", "Its orders lie further apart than couplings of spins could put them, mostly by their fillings of the 5f orbitals, so the order is in doubt."]}, "run_times": {"this_property": ["r²SCAN+rVV10 single point with electric field gradients, with its SCF unconverged (24 atoms, 48 k-points, spin-polarised, 800 eV cutoff): 28 min on 32 vCPUs (Intel Xeon).", "r²SCAN+rVV10 single point with electric field gradients (24 atoms, 48 k-points, spin-polarised, 800 eV cutoff): 19 min on 32 vCPUs (Intel Xeon).", "Together these used 25 vCPU-hours."]}}